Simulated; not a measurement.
{"formula": "AgZn2GaSe4", "space_group": "Pm", "property": "plasma frequency and Fermi velocity", "method": {"name": "r²SCAN", "program": "The DFT code and BoltzTraP2 26.3.1", "known_error": "In our tests on 28 metals, its plasma frequencies missed the measured ones by 13% in the median and were mostly too high, most of all in the magnets Fe and FeSn, at 1.7 and 2.6 times the measured."}, "notes": ["The remaining notes are on the crystal's structure and ground state.", "r²SCAN puts Cu's and Ag's filled d levels too high, so such a compound's gap is typically 0.6 to 1.1 eV too narrow, and can close."], "caution": "Some of these results are doubtful; see the notes after them.", "structure": {"cell": {"a": 6.748, "b": 4, "c": 7.11, "beta": 89.78}, "sites": [["Ag", "1a", 0, 0, 0], ["Zn", "1a", 0.4991, 0, 0.3402], ["Zn", "1b", 0.0354, 0.5, 0.4972], ["Ga", "1b", 0.4967, 0.5, 0.8173], ["Se", "1a", 0.1427, 0, 0.3367], ["Se", "1a", 0.6165, 0, 0.9944], ["Se", "1b", 0.1497, 0.5, 0.8144], ["Se", "1b", 0.6512, 0.5, 0.4992]], "relaxed_in": "r²SCAN", "starting_structure": "a calculated one from the Materials Project"}, "values": {"plasma_frequency_eV": null, "rms_fermi_velocity_1e5_m_per_s": null, "resistivity_times_mean_free_path_1e-16_ohm_m2": null}, "ground_state": {"method": "r²SCAN", "program": "dft", "energy_above_hull_meV_per_atom": 57, "magnetic_order": "none"}, "notes_on_the_results": {"notes": ["BoltzTraP2 interpolated the bands from 2150 irreducible k-points. The sums over the Fermi surface are at 300 K, without spin–orbit coupling. The plasma frequency is Drude's, unscreened. All electrons are taken to have one mean free path λ, which isn't calculated. Correlations that make electrons heavier are left out. The figures below failed a check, so they are only a guide, and aren't given as values.", "The plasma frequency is 0.18 eV along b, 0.13 at 17° from c and 0.12 at 17° from the normal to the bc plane, with a root mean square of 0.15. The root-mean-square velocity is 3.00 × 10⁵ m/s.", "The resistivity times λ is 4900 × 10⁻¹⁶ Ω m² along b, 10000 at 16° from c and 12000 at 16° from the normal to the bc plane, with a harmonic mean of 7700. A product of over 999 isn't given as a value, since it is only rough, and the k-mesh's noise can make it far too low.", "With under 0.02 states per eV and atom at the Fermi level the sums are unsure, since the k-meshes may miss or misjudge such small pockets of carriers. The valence and conduction bands overlap by next to nothing, if at all, so the number of carriers depends strongly on the temperature.", "A plasma frequency under 0.2 eV may be mostly the k-mesh's noise.", "The remaining notes are on the crystal's structure and ground state.", "Another structure of this formula, one from the Materials Project in space group I-42m, lies 48 meV per atom below the crystal."]}, "run_times": {"this_property": ["r²SCAN single point with band energies, 7 runs (8 atoms, 224 k-points): from 15 s (bands at 320 k-points) to 78 s (bands at 2,150 k-points) on 16 vCPUs (AMD EPYC), summing to 3.3 min.", "BoltzTraP2, band interpolation and Boltzmann transport, 4 runs (8 atoms, 3 bands): from 2 s (117 irreducible k-points) to 18 s (2,150 irreducible k-points) on 4 vCPUs (Intel Xeon), summing to 25 s.", "Together these used 54 vCPU-minutes."]}}